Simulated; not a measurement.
{"material": "Zr₂Pd on GaN(10-10)", "family": "contacts to nitride semiconductors", "design": {"semiconductor": "GaN", "face": "(10-10)", "contact": "Zr2Pd"}, "name": "Zr₂Pd on GaN(10-10)", "semiconductor": "GaN", "semiconductor_face": "(10-10)", "contact": "Zr2Pd", "contact_structure": "relaxed from COD 1522408", "contact_space_group": "I4/mmm", "spin": "none, so any magnetic order is left out", "terminating_element": null, "segregated_element": null, "method": "Periodic cells of alternating semiconductor and contact, each with two interfaces and its own orientation of the contact, which takes the strain. The learned potential PET-MAD chose each cell's endings and arrangement. Our DFT code then relaxed all but the semiconductor's middle in r²SCAN (PAW, 480 eV). A barrier joins r²SCAN's Fermi level to the bulk's HSE06 band edges through the electrostatic potential in that middle, with spin–orbit coupling in the valence edge. It and the interface energy are means of the cell's two interfaces. The interface energy is against the bulk semiconductor and the strained contact, whose strain energy is the learned potential's, at the chemical potentials given, which are in the middle of any range that is left free, and against the pure element for any added atoms. That with no reservoir has each cell at the potentials that favour it least, of those that the two crystals allow. A relaxation has settled once its forces are under 0.12 eV/Å and the next step promises under 0.03 eV, or once they are under 0.35 eV/Å and two steps have gained under 0.03 eV.", "check_against_measurements": {"summary": "This method failed its comparison with measurements on such contacts. Against published electron barriers of 13 contacts on GaN and AlN, it was 1.16 eV off (root mean square), though studies of n-type and p-type layers differ by more than that among themselves. Within one study, the difference between two contacts was 1.00 eV off, which is worse than the 0.42 eV of predicting none. AlGaN₂, BN, most compounds and interface energies are unchecked. That comparison came before the search was made to favour stoichiometric faces, and a rerun of most of its cases was still worse than predicting none. The calculated gaps of GaN and AlN are 3.15 and 5.61 eV, against a measured 3.43 (Liu et al., MRS Proceedings) and 6.02 (Physical Review B 82, 075208, 2010). So these values are this method's, and aren't known to be a real contact's.", "properties": {}}, "notes": ["every interface is clean and at 0 K; the search lets the outer 3 to 4 Å of each crystal mix, which for a reactive metal can take up most or all of the contact, as that may be only 11 Å thick", "the search is short and can miss the lowest arrangement, and the barriers have no image lowering or band bending", "the k-mesh is shifted to leave out the zone's centre, so states at a band's very edge aren't sampled; a negative barrier means that the Fermi level lies in the band, and its size is rough", "VASP supplied the band edges' small steps from the k-mesh to the true extrema, and the spin–orbit shift", "in choosing the cells, any more or less N than a stoichiometric face has was priced at whichever end of the semiconductor's range of chemical potentials favours it least"], "caution": "Some of these results are doubtful; see the notes after them.", "electron_barrier_eV": 0.71, "hole_barrier_eV": 2.44, "hse06_band_gap_eV": 3.15, "interface_energy_J_per_m2": -0.49, "interface_energy_with_no_reservoir_J_per_m2": -0.02, "values_are": "means over the cells", "cells_without_a_result": 0, "barrier_standard_error_eV": 0.27, "barrier_standard_error_is": "from the 0.27 eV by which such a contact's cells usually scatter", "chemical_potentials_against_the_elements_eV": {"Ga": -0.65, "N": -0.65, "Zr": -0.38, "Pd": -0.75}, "cells": [{"contact_face": "(001)", "contact_strains_percent": [3.9, -4.3], "area_angstrom2": 66.2, "formula": "Ga55N57Pd18Zr43", "electron_barrier_eV": 0.71, "hole_barrier_eV": 2.44, "interface_energy_J_per_m2": -0.49, "rough_electron_barriers_at_the_semiconductors_upper_and_lower_faces_from_the_field_in_its_middle_eV": [0.57, 0.86], "k_mesh": [4, 4, 1], "largest_force_eV_per_angstrom": 0.065, "relaxation_settled": true, "thickest_mixed_layer_angstrom": 2.3, "contact_atoms": 61, "contact_atoms_over_3.6_angstrom_from_the_semiconductors": 39, "structure_from_the_learned_potential": {"lattice_angstrom": [[6.377, 0.0, 0.0], [0.0, 10.388, 0.0], [1.624, 3.407, 38.563]], "species": ["Zr", "Zr", "Zr", "Zr", "Zr", "Zr", "N", "N", "N", "Zr", "Zr", "Zr", "Zr", "Zr", "Zr", "Ga", "Ga", "Ga", "N", "Ga", "N", "Ga", "Ga", "N", "Ga", "N", "N", "Ga", "N", "Ga", "N", "N", "N", "N", "Ga", "Ga", "Ga", "Ga", "Ga", "N", "Ga", "N", "Ga", "N", "Ga", "N", "Ga", "N", "Ga", "N", "Ga", "N", "Ga", "N", "Ga", "N", "Ga", "N", "Ga", "N", "Ga", "N", "Ga", "N", "Ga", "N", "Ga", "N", "Ga", "N", "Ga", "N", "Ga", "N", "Ga", "N", "Ga", "N", "Ga", "N", "Ga", "N", "Ga", "N", "Ga", "N", "Ga", "N", "Ga", "N", "Ga", "N", "Ga", "N", "Ga", "N", "Ga", "N", "Ga", "N", "Ga", "N", "Ga", "Ga", "Ga", "N", "N", "N", "N", "Ga", "N", "N", "Ga", "Ga", "N", "N", "Ga", "Ga", "Zr", "N", "N", "N", "N", "Zr", "Zr", "Zr", "Zr", "Zr", "Zr", "Ga", "Ga", "Pd", "Pd", "Pd", "Pd", "Pd", "Pd", "Zr", "Zr", "Zr", "Zr", "Zr", "Zr", "Zr", "Zr", "Zr", "Zr", "Zr", "Zr", "Pd", "Pd", "Pd", "Pd", "Pd", "Pd", "Zr", "Zr", "Zr", "Zr", "Zr", "Zr", "Zr", "Zr", "Zr", "Zr", "Zr", "Zr", "Pd", "Pd", "Pd", "Pd", "Pd", "Pd"], "cartesian_positions_angstrom": [[3.147, 0.384, -13.67], [6.339, 0.486, -13.676], [6.336, 4.128, -13.378], [3.156, 4.2, -13.307], [3.156, 7.292, -13.156], [6.339, 7.223, -13.131], [3.164, 0.566, -11.557], [6.336, 0.526, -11.572], [3.134, 3.809, -11.268], [1.557, 2.132, -11.343], [4.757, 2.122, -11.343], [1.518, 9.345, -11.316], [4.779, 9.352, -11.298], [1.598, 5.404, -10.574], [4.712, 5.399, -10.578], [3.032, 0.55, -9.564], [6.355, 7.846, -9.394], [3.166, 7.854, -9.353], [6.347, 5.758, -9.255], [6.358, 2.992, -9.243], [3.158, 5.782, -9.201], [3.319, 2.986, -9.163], [6.369, 5.241, -7.371], [6.372, 8.393, -7.405], [3.179, 5.268, -7.33], [3.184, 8.354, -7.376], [6.376, 3.274, -7.332], [3.204, 10.278, -7.265], [3.19, 3.307, -7.281], [0.008, 10.272, -7.196], [4.802, 0.643, -6.455], [1.592, 0.641, -6.456], [4.789, 5.835, -6.43], [1.572, 5.836, -6.43], [1.588, 2.616, -6.448], [4.794, 2.618, -6.436], [1.593, 7.765, -6.452], [4.776, 7.762, -6.452], [4.785, -0.008, -4.559], [4.784, 8.435, -4.62], [4.785, 5.19, -4.583], [4.784, 3.229, -4.602], [1.594, -0.007, -4.56], [1.591, 8.436, -4.62], [1.59, 5.187, -4.584], [1.593, 3.226, -4.607], [3.188, 7.792, -3.682], [3.188, 5.836, -3.682], [3.188, 2.599, -3.682], [3.188, 0.642, -3.682], [6.377, 7.792, -3.682], [6.377, 5.836, -3.682], [6.377, 2.599, -3.682], [6.377, 0.642, -3.682], [6.377, 0.002, -1.841], [6.377, 8.433, -1.841], [6.377, 5.196, -1.841], [6.377, 3.239, -1.841], [3.188, 0.002, -1.841], [3.188, 8.433, -1.841], [3.188, 5.196, -1.841], [3.188, 3.239, -1.841], [4.783, 7.792, -0.92], [4.783, 5.836, -0.92], [4.783, 2.599, -0.92], [4.783, 0.642, -0.92], [1.594, 7.792, -0.92], [1.594, 5.836, -0.92], [1.594, 2.599, -0.92], [1.594, 0.642, -0.92], [1.594, 0.002, 0.92], [1.594, 8.433, 0.92], [1.594, 5.196, 0.92], [1.594, 3.239, 0.92], [4.783, 0.002, 0.92], [4.783, 8.433, 0.92], [4.783, 5.196, 0.92], [4.783, 3.239, 0.92], [6.377, 7.792, 1.841], [6.377, 5.836, 1.841], [6.377, 2.599, 1.841], [6.377, 0.642, 1.841], [3.188, 7.792, 1.841], [3.188, 5.836, 1.841], [3.188, 2.599, 1.841], [3.188, 0.642, 1.841], [3.188, 0.002, 3.682], [3.188, 8.433, 3.682], [3.188, 5.196, 3.682], [3.188, 3.239, 3.682], [6.377, 0.002, 3.682], [6.377, 8.433, 3.682], [6.377, 5.196, 3.682], [6.377, 3.239, 3.682], [1.595, 7.8, 4.602], [1.594, 5.832, 4.609], [1.595, 2.574, 4.612], [1.594, 0.616, 4.669], [4.783, 7.779, 4.578], [4.782, 5.827, 4.609], [4.783, 2.645, 4.588], [4.782, 0.697, 4.499], [4.785, 10.462, 6.236], [1.595, 5.145, 6.416], [4.784, 5.164, 6.425], [1.595, 8.451, 6.477], [4.783, 3.218, 6.472], [1.594, 3.184, 6.498], [4.784, 8.488, 6.465], [1.595, 10.415, 6.571], [3.188, 5.851, 7.294], [0.002, 5.851, 7.295], [3.187, 7.795, 7.323], [0.005, 7.795, 7.324], [6.272, 0.598, 7.428], [3.295, 0.598, 7.427], [6.361, 2.568, 7.432], [3.206, 2.569, 7.432], [4.78, 10.068, 8.86], [6.388, 3.391, 9.24], [3.182, 3.392, 9.24], [3.352, 8.156, 9.246], [6.225, 8.151, 9.248], [3.143, 5.567, 9.382], [0.056, 5.566, 9.383], [1.601, 8.434, 10.377], [1.596, 2.816, 10.492], [4.784, 2.882, 10.505], [4.791, 7.789, 10.851], [6.238, 0.433, 11.249], [3.324, 0.435, 11.248], [6.364, 5.662, 12.263], [3.206, 5.667, 12.267], [0.066, 8.778, 12.818], [3.129, 8.778, 12.82], [-0.023, 2.511, 12.802], [3.215, 2.51, 12.804], [1.594, 0.486, 13.871], [1.597, 7.167, 14.275], [1.594, 4.08, 14.261], [4.783, 0.433, 14.004], [4.786, 7.238, 14.324], [4.783, 4.133, 14.246], [6.385, 2.138, 16.151], [6.396, 9.173, 16.174], [6.379, 5.643, 16.446], [3.181, 2.138, 16.151], [3.17, 9.174, 16.174], [3.186, 5.643, 16.446], [4.782, 3.756, 17.935], [4.782, 0.474, 17.952], [4.782, 7.538, 17.958], [1.592, 3.757, 17.943], [1.592, 0.476, 18.016], [1.593, 7.527, 17.96], [6.369, 2.179, 19.681], [6.372, 9.138, 19.697], [6.373, 5.632, 19.656], [3.191, 2.179, 19.679], [3.189, 9.138, 19.696], [3.186, 5.632, 19.655], [4.779, 3.928, 21.732], [4.779, 0.489, 21.77], [4.779, 7.379, 21.724], [1.592, 3.907, 21.728], [1.592, 0.465, 21.735], [1.592, 7.346, 21.734], [3.241, 5.839, 23.606], [3.132, 1.869, 23.637], [3.173, 9.162, 23.368], [6.313, 5.832, 23.598], [6.42, 1.872, 23.63], [6.387, 9.164, 23.364]]}, "structure_relaxed_in_r2scan": {"lattice_angstrom": [[6.377, 0.0, 0.0], [0.0, 10.388, 0.0], [1.647, 3.549, 38.6]], "species": ["Zr", "Zr", "Zr", "Zr", "Zr", "Zr", "N", "N", "N", "Zr", "Zr", "Zr", "Zr", "Zr", "Zr", "Ga", "Ga", "Ga", "N", "Ga", "N", "Ga", "Ga", "N", "Ga", "N", "N", "Ga", "N", "Ga", "N", "N", "N", "N", "Ga", "Ga", "Ga", "Ga", "Ga", "N", "Ga", "N", "Ga", "N", "Ga", "N", "Ga", "N", "Ga", "N", "Ga", "N", "Ga", "N", "Ga", "N", "Ga", "N", "Ga", "N", "Ga", "N", "Ga", "N", "Ga", "N", "Ga", "N", "Ga", "N", "Ga", "N", "Ga", "N", "Ga", "N", "Ga", "N", "Ga", "N", "Ga", "N", "Ga", "N", "Ga", "N", "Ga", "N", "Ga", "N", "Ga", "N", "Ga", "N", "Ga", "N", "Ga", "N", "Ga", "N", "Ga", "N", "Ga", "Ga", "Ga", "N", "N", "N", "N", "Ga", "N", "N", "Ga", "Ga", "N", "N", "Ga", "Ga", "Zr", "N", "N", "N", "N", "Zr", "Zr", "Zr", "Zr", "Zr", "Zr", "Ga", "Ga", "Pd", "Pd", "Pd", "Pd", "Pd", "Pd", "Zr", "Zr", "Zr", "Zr", "Zr", "Zr", "Zr", "Zr", "Zr", "Zr", "Zr", "Zr", "Pd", "Pd", "Pd", "Pd", "Pd", "Pd", "Zr", "Zr", "Zr", "Zr", "Zr", "Zr", "Zr", "Zr", "Zr", "Zr", "Zr", "Zr", "Pd", "Pd", "Pd", "Pd", "Pd", "Pd"], "cartesian_positions_angstrom": [[3.129, 0.335, -13.686], [6.32, 0.402, -13.739], [6.32, 4.18, -13.399], [3.146, 4.223, -13.228], [3.142, 7.226, -13.143], [6.322, 7.138, -13.059], [3.169, 0.501, -11.575], [6.309, 0.49, -11.664], [3.108, 3.748, -11.232], [1.509, 2.089, -11.288], [4.75, 2.075, -11.271], [1.499, 9.267, -11.379], [4.749, 9.268, -11.363], [1.587, 5.355, -10.497], [4.718, 5.33, -10.499], [2.928, 0.48, -9.567], [6.325, 7.832, -9.408], [3.171, 7.868, -9.366], [6.338, 5.786, -9.224], [6.351, 2.714, -9.12], [3.155, 5.798, -9.178], [3.249, 2.91, -9.13], [6.368, 5.222, -7.366], [6.373, 8.431, -7.442], [3.179, 5.265, -7.314], [3.188, 8.353, -7.375], [6.372, 3.277, -7.275], [3.223, 10.289, -7.283], [3.184, 3.311, -7.253], [0.024, 10.383, -7.409], [4.815, 0.639, -6.438], [1.607, 0.636, -6.441], [4.792, 5.85, -6.426], [1.568, 5.852, -6.428], [1.592, 2.6, -6.42], [4.781, 2.602, -6.412], [1.574, 7.795, -6.478], [4.799, 7.792, -6.474], [4.792, -0.01, -4.589], [4.785, 8.43, -4.61], [4.785, 5.198, -4.596], [4.783, 3.241, -4.579], [1.589, -0.009, -4.591], [1.591, 8.431, -4.611], [1.59, 5.198, -4.597], [1.594, 3.24, -4.583], [3.188, 7.792, -3.682], [3.188, 5.836, -3.682], [3.188, 2.599, -3.682], [3.188, 0.642, -3.682], [6.377, 7.792, -3.682], [6.377, 5.836, -3.682], [6.377, 2.599, -3.682], [6.377, 0.642, -3.682], [6.377, 0.002, -1.841], [6.377, 8.433, -1.841], [6.377, 5.196, -1.841], [6.377, 3.239, -1.841], [3.188, 0.002, -1.841], [3.188, 8.433, -1.841], [3.188, 5.196, -1.841], [3.188, 3.239, -1.841], [4.783, 7.792, -0.92], [4.783, 5.836, -0.92], [4.783, 2.599, -0.92], [4.783, 0.642, -0.92], [1.594, 7.792, -0.92], [1.594, 5.836, -0.92], [1.594, 2.599, -0.92], [1.594, 0.642, -0.92], [1.594, 0.002, 0.92], [1.594, 8.433, 0.92], [1.594, 5.196, 0.92], [1.594, 3.239, 0.92], [4.783, 0.002, 0.92], [4.783, 8.433, 0.92], [4.783, 5.196, 0.92], [4.783, 3.239, 0.92], [6.377, 7.792, 1.841], [6.377, 5.836, 1.841], [6.377, 2.599, 1.841], [6.377, 0.642, 1.841], [3.188, 7.792, 1.841], [3.188, 5.836, 1.841], [3.188, 2.599, 1.841], [3.188, 0.642, 1.841], [3.188, 0.002, 3.682], [3.188, 8.433, 3.682], [3.188, 5.196, 3.682], [3.188, 3.239, 3.682], [6.377, 0.002, 3.682], [6.377, 8.433, 3.682], [6.377, 5.196, 3.682], [6.377, 3.239, 3.682], [1.594, 7.796, 4.613], [1.594, 5.832, 4.61], [1.594, 2.573, 4.614], [1.594, 0.618, 4.647], [4.783, 7.776, 4.591], [4.783, 5.828, 4.608], [4.783, 2.637, 4.59], [4.783, 0.69, 4.488], [4.783, 10.456, 6.244], [1.594, 5.142, 6.447], [4.783, 5.161, 6.454], [1.594, 8.444, 6.465], [4.782, 3.222, 6.446], [1.594, 3.187, 6.468], [4.783, 8.475, 6.442], [1.594, 10.408, 6.57], [3.186, 5.827, 7.329], [0.002, 5.827, 7.329], [3.185, 7.768, 7.326], [0.004, 7.768, 7.326], [6.275, 0.6, 7.388], [3.29, 0.6, 7.388], [6.359, 2.56, 7.404], [3.206, 2.56, 7.404], [4.782, 10.014, 8.886], [6.389, 3.38, 9.202], [3.176, 3.38, 9.202], [3.359, 8.151, 9.23], [6.206, 8.151, 9.23], [3.137, 5.58, 9.457], [0.051, 5.58, 9.457], [1.594, 8.489, 10.318], [1.594, 2.71, 10.404], [4.782, 2.811, 10.408], [4.782, 7.862, 10.897], [6.25, 0.397, 11.191], [3.315, 0.397, 11.19], [6.345, 5.742, 12.262], [3.219, 5.741, 12.262], [0.106, 8.756, 12.813], [3.082, 8.756, 12.813], [-0.02, 2.558, 12.73], [3.208, 2.558, 12.73], [1.594, 0.527, 13.844], [1.594, 7.185, 14.367], [1.594, 4.112, 14.261], [4.782, 0.46, 13.904], [4.782, 7.268, 14.374], [4.782, 4.159, 14.24], [6.383, 2.111, 16.075], [6.392, 9.242, 16.157], [6.371, 5.658, 16.483], [3.182, 2.111, 16.075], [3.172, 9.242, 16.158], [3.192, 5.657, 16.484], [4.785, 3.666, 17.85], [4.784, 0.466, 18.04], [4.783, 7.609, 17.944], [1.591, 3.697, 17.908], [1.593, 0.457, 18.087], [1.595, 7.592, 17.961], [6.368, 2.209, 19.683], [6.371, 9.135, 19.764], [6.368, 5.624, 19.602], [3.198, 2.212, 19.68], [3.195, 9.136, 19.762], [3.201, 5.625, 19.602], [4.784, 3.992, 21.737], [4.781, 0.536, 21.782], [4.782, 7.305, 21.76], [1.596, 3.98, 21.692], [1.596, 0.526, 21.775], [1.594, 7.286, 21.725], [3.239, 5.97, 23.851], [3.154, 1.894, 23.702], [3.189, 9.145, 23.337], [6.325, 5.962, 23.845], [6.406, 1.904, 23.696], [6.383, 9.146, 23.324]]}}], "notes_on_the_results": {"notes": ["in cell 1 one or more of the contact's atoms have at least four N neighbours, as in their nitride, which the mixed layer's thickness can miss; the barrier is that of this reacted interface", "in its cell the two crystals have mixed, so the interface isn't abrupt: the barrier there is that of the mixed layer found, and not of the contact's own crystal and face, and the interface energy includes the heat of that reaction, as far as this thin cell and short search let it go", "the search could add or remove atoms at the chemical potentials given, as if from a reservoir, and the interface energy includes what that gained; had the two crystals been their only source, with pure elements left over, the same cells would give −0.02 J/m², or less if those elements reacted in turn"]}, "run_times": ["structure search with the learned potential PET-MAD (173 atoms): 857 s on 16 vCPUs (AMD EPYC).", "r²SCAN relaxation in our DFT code (173 atoms): 395 s on 16 vCPUs (AMD EPYC).", "r²SCAN single point in our DFT code (173 atoms): 1,186 s on 16 vCPUs (AMD EPYC)."]}